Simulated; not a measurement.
{"material": "amorphous Sb₂₄Ga₁₀S₄₈.₈Se₁₇.₂", "family": "chalcogenide glasses", "design": {"Ge": 0, "As": 0, "Sb": 24, "Si": 0, "Ga": 10, "chalcogens": {"S": 74, "Se": 26}}, "nominal_atomic_percent": {"Sb": 24, "Ga": 10, "S": 48.84, "Se": 17.16}, "method": "One small cell of this glass, which a learned potential quenched from the melt. r²SCAN-D3 in the DFT code relaxed the atoms without spin, in a cell whose volume the potential had set, and HSE06 was run on the result. A gap lies between a cell's highest filled and lowest empty levels at Γ. The gap without tail states leaves about four orbitals per hundred atoms out of each band. The formation energy is from the elements' crystals, with no correction. The quench is many orders of magnitude faster than any real melt's, and the glass has no hydrogen or pores, so a deposited film may be denser or lighter. This composition may crystallise or unmix when it is really melted. In tests r²SCAN-D3 lowered the potential's resting cells by 20 to 75 meV/atom, so the potential's structures are approximate. No glass with Sb and without Ge was compared with measurements. In such selenides this potential has given Sb four Se at 2.72 Å, where measured Ge–Ga–Sb–Se glasses have three at 2.58 Å, so this network may be its artefact.", "check_against_measurements": "None of these values has been checked against measurements.", "atoms_in_the_cell": {"Ga": 8, "S": 40, "Sb": 20, "Se": 14}, "shows_crystalline_order": false, "formation_energy_ev_per_atom": -0.254, "relaxation": {"converged": true, "steps": 27, "energy_change_ev": -2.38, "largest_force_left_ev_per_angstrom": 0.046}, "structure_from_the_learned_potential": {"cubic_cell_side_angstrom": 12.924, "positions_angstrom": {"Ga": [[11.592, 11.104, 11.357], [0.567, 0.656, 2.291], [10.757, 2.898, 2.841], [10.468, 8.307, 0.097], [10.607, 4.024, 9.074], [9.121, 4.758, 12.685], [9.841, 6.278, 2.963], [0.733, 2.148, 8.188]], "S": [[0.773, 2.122, 0.587], [12.037, 11.814, 2.021], [2.515, 12.415, 2.612], [9.531, 7.882, 7.583], [3.739, 7.091, 7.362], [11.399, 10.404, 9.171], [7.634, 0.712, 5.055], [5.724, 4.936, 5.73], [9.418, 3.487, 4.587], [2.218, 2.519, 6.56], [10.392, 5.282, 4.954], [11.473, 0.497, 11.295], [7.575, 6.541, 3.013], [5.361, 8.576, 4.836], [6.091, 0.087, 1.788], [0.304, 8.169, 7.427], [6.277, 9.781, 11.849], [6.344, 9.219, 8.273], [7.771, 0.102, 11.221], [4.345, 1.728, 9.666], [11.621, 5.942, 9.608], [9.754, 10.348, 12.359], [10.207, 12.485, 2.599], [9.698, 3.132, 11.109], [3.99, 12.274, 11.979], [0.909, 3.113, 10.243], [8.631, 4.507, 7.972], [8.427, 11.691, 8.06], [0.836, 6.2, 2.105], [3.13, 8.485, 12.832], [7.118, 3.849, 0.451], [4.295, 2.211, 3.986], [12.495, 7.752, 12.176], [10.763, 4.773, 1.408], [1.985, 5.422, 5.197], [0.835, 10.87, 11.961], [11.545, 2.649, 7.514], [4.413, 5.604, 2.606], [10.989, 12.6, 5.938], [1.975, 8.916, 4.208]], "Sb": [[2.25, 4.378, 2.994], [4.572, 10.421, 0.585], [7.19, 2.394, 10.559], [6.091, 4.013, 3.488], [3.934, 1.219, 1.61], [5.611, 12.524, 4.295], [4.505, 1.916, 7.216], [2.42, 9.28, 6.794], [5.589, 5.673, 12.718], [3.484, 4.245, 9.986], [10.955, 12.768, 8.393], [8.85, 11.46, 5.596], [0.755, 5.925, 8.334], [0.399, 7.112, 4.387], [7.135, 6.913, 5.434], [8.641, 9.465, 9.375], [5.818, 11.721, 10.35], [0.897, 9.097, 0.782], [0.971, 0.848, 11.432], [4.505, 8.006, 9.483]], "Se": [[7.827, 2.461, 7.982], [3.61, 3.991, 12.544], [12.793, 2.276, 3.908], [10.682, 8.433, 2.5], [5.995, 5.422, 10.058], [10.18, 8.913, 5.808], [0.991, 11.557, 6.296], [0.965, 12.63, 8.443], [8.705, 6.989, 11.998], [4.621, 12.297, 6.89], [2.951, 10.096, 9.313], [9.625, 1.326, 1.451], [2.038, 6.566, 10.519], [6.578, 10.004, 3.704]]}}, "structure_relaxed_by_dft": {"cubic_cell_side_angstrom": 12.924, "positions_angstrom": {"Ga": [[11.501, 11.238, 11.396], [0.553, 0.752, 2.387], [10.724, 2.889, 2.826], [10.44, 8.432, 0.143], [10.459, 3.975, 9.093], [9.119, 4.86, 12.546], [9.894, 6.299, 2.848], [0.89, 2.028, 8.152]], "S": [[0.832, 1.986, 0.529], [11.979, 11.844, 2.65], [2.444, 12.502, 2.85], [9.099, 8.026, 7.782], [3.777, 7.307, 7.045], [11.316, 10.246, 9.356], [8.096, 0.65, 4.821], [5.914, 5.031, 5.621], [9.365, 3.558, 4.558], [2.344, 2.454, 6.55], [10.313, 5.371, 4.902], [11.63, 0.559, 10.951], [7.595, 6.569, 2.844], [5.753, 8.914, 5.117], [5.968, 12.79, 1.868], [0.124, 7.924, 7.255], [6.193, 9.836, 12.238], [6.098, 9.464, 8.8], [7.523, 0.036, 11.278], [4.446, 1.377, 9.55], [11.465, 5.934, 9.456], [9.678, 10.592, 12.567], [10.133, 12.143, 2.014], [9.654, 3.134, 11.113], [3.743, 12.281, 12.492], [1.095, 3.008, 10.185], [8.535, 4.207, 7.904], [8.112, 11.565, 8.016], [1.016, 6.224, 1.96], [3.06, 8.66, 12.552], [7.098, 4.004, 0.302], [4.629, 2.16, 4.055], [12.428, 7.934, 12.084], [10.695, 4.745, 1.341], [1.963, 5.364, 5.143], [0.435, 11.258, 12.688], [11.605, 2.519, 7.641], [4.538, 5.627, 2.441], [10.947, 12.585, 5.751], [2.115, 9.015, 4.384]], "Sb": [[2.36, 4.416, 2.925], [4.446, 10.299, 0.925], [7.149, 2.303, 10.414], [6.432, 4.201, 3.315], [3.837, 1.143, 1.574], [5.893, 0.042, 4.282], [4.652, 1.869, 7.146], [2.146, 9.213, 6.89], [5.468, 5.769, 12.696], [3.445, 4.047, 9.857], [10.864, 0.081, 8.258], [8.907, 11.292, 5.72], [0.634, 5.714, 8.277], [0.485, 7.115, 4.27], [7.401, 6.908, 5.336], [8.915, 9.71, 9.62], [5.495, 11.595, 10.583], [0.929, 8.92, 0.806], [1.143, 0.583, 11.487], [4.337, 7.88, 9.316]], "Se": [[8.081, 2.037, 7.966], [3.687, 3.892, 12.408], [12.759, 2.403, 3.923], [10.685, 8.503, 2.538], [5.916, 5.812, 9.877], [10.26, 9.014, 6.267], [1.093, 11.522, 6.2], [0.664, 12.454, 8.312], [8.748, 7.132, 11.953], [4.81, 12.23, 6.481], [2.568, 9.872, 9.446], [9.747, 1.248, 1.286], [2.128, 6.435, 10.33], [6.937, 10.241, 3.895]]}}, "run_times": ["a learned potential's quench at 0.5 K/ps in LAMMPS, 4 melts to a run, 4 runs (399 to 401 atoms): 5,146 to 6,524 s each on 4 vCPUs (AMD EPYC, Intel Xeon).", "a learned potential's quench of 6 small cells in LAMMPS (82 atoms): 293 s on 4 vCPUs (AMD EPYC).", "r²SCAN-D3 relaxation, 6 runs (77 to 82 atoms): 134 to 536 s each on 16 vCPUs (AMD EPYC, Intel Xeon).", "r²SCAN-D3 single point, 6 runs (77 to 82 atoms): 8 to 15 s each on 16 vCPUs (AMD EPYC, Intel Xeon).", "HSE06 single point, 6 runs (77 to 82 atoms): 21 to 29 s each on 16 vCPUs (AMD EPYC)."]}